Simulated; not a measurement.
{"formula": "CuPd2Te2", "space_group": "Ibam", "property": "plasma frequency and Fermi velocity", "method": {"name": "r²SCAN", "program": "The DFT code and BoltzTraP2 26.3.1", "known_error": "In our tests on 28 metals, its plasma frequencies missed the measured ones by 13% in the median and were mostly too high, most of all in the magnets Fe and FeSn, at 1.7 and 2.6 times the measured."}, "notes": ["BoltzTraP2 interpolated the bands from 6013 irreducible k-points. The sums over the Fermi surface are at 300 K, without spin–orbit coupling. The plasma frequency is Drude's, unscreened. All electrons are taken to have one mean free path λ, which isn't calculated. Correlations that make electrons heavier are left out."], "structure": {"cell": {"a": 6.406, "b": 11.061, "c": 5.526}, "sites": [["Cu", "4a", 0, 0, 0.25], ["Pd", "8j", 0.1777, 0.3893, 0], ["Te", "8j", 0.2408, 0.6417, 0]], "relaxed_in": "r²SCAN", "starting_structure": "a calculated one from the Alexandria database"}, "values": {"plasma_frequency_eV": 4.38, "rms_fermi_velocity_1e5_m_per_s": 5.05, "resistivity_times_mean_free_path_1e-16_ohm_m2": 14.2, "lowest_plasma_frequency_eV": 3.56, "highest_plasma_frequency_eV": 5.39, "resistivity_times_mean_free_path_along_best_axis_1e-16_ohm_m2": 9.41, "resistivity_times_mean_free_path_along_worst_axis_1e-16_ohm_m2": 20.4}, "ground_state": {"method": "r²SCAN", "program": "dft", "energy_above_hull_meV_per_atom": 87, "magnetic_order": "none"}, "notes_on_the_results": {"notes": ["The plasma frequency is 5.39 eV along c, 3.97 along b and 3.56 along a, with a root mean square of 4.38. On their own k-mesh, these sums have 0.56 states per eV and atom at the Fermi level.", "The resistivity times λ is 9.41 × 10⁻¹⁶ Ω m² along c, 17.9 along b and 20.4 along a, with a harmonic mean of 14.2.", "The remaining notes are on the crystal's structure and ground state.", "The crystal's relaxation began in space group C2/c with 10 atoms in the primitive cell, and ended within 0.03 Å of the higher symmetry of space group Ibam."]}, "run_times": {"this_property": ["r²SCAN single point with band energies, 16 runs (10 atoms, 245 k-points): from 16 s (bands at 320 k-points) to 65 s (bands at 1,002 k-points) on 16 vCPUs, summing to 9.2 min.", "BoltzTraP2, band interpolation and Boltzmann transport, 4 runs (10 atoms, 8 bands): from 4 s (113 irreducible k-points) to 25 s (2,280 irreducible k-points) on 4 vCPUs (AMD EPYC), summing to 46 s.", "BoltzTraP2, band interpolation and Boltzmann transport (10 atoms, 8 bands, 6,013 irreducible k-points): 84 s on 32 vCPUs (AMD EPYC).", "Together these used 3.3 vCPU-hours."]}}